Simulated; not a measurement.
{"formula": "Ca3PuN4", "space_group": "P2/c", "property": "effective masses", "method": {"name": "r²SCAN without spin–orbit coupling or phonons, as the bare bands' conductivity masses, averaged over each edge's carriers at 300 K", "program": "The DFT code and BoltzTraP2 26.3.1"}, "notes": ["A carrier's mass is the harmonic mean over directions.", "The distance to the next band is the least at one k-point, among the states within 0.1 eV of the edge.", "The moments are held in their order, which a real crystal may have lost at 300 K. Another order, even of nearly the same energy, can halve or double a heavy mass.", "Values are capped at 50 mₑ. A heavier mass is only rough, and the interpolation's noise can make it far too light.", "In reality an actinide's 5f bands are much changed by spin–orbit coupling and by correlation, which are left out, so the figures for any edge that is made of them are only a rough guide.", "The remaining notes are on the crystal's structure and ground state.", "A partly filled 5f shell has several states in r²SCAN, and a calculation can end in one that is up to 0.1 eV per atom above the lowest, with another gap and another ranking of the magnetic orders.", "r²SCAN puts the filled 5f levels of plutonium too high and the empty ones too low, so the real gap may be much wider than r²SCAN's.", "r²SCAN can choose the wrong magnetic order, or give one to a crystal that really has none."], "caution": "Some of these results are doubtful; see the notes after them.", "structure": {"cell": {"a": 6.047, "b": 6.831, "c": 6.066, "beta": 111.22}, "sites": [["Ca", "2e", 0, 0.1235, 0.25], ["Ca", "2e", 0, 0.6237, 0.25], ["Ca", "2f", 0.5, 0.8752, 0.25], ["Pu", "2f", 0.5, 0.3739, 0.25], ["N", "4g", 0.2688, 0.1558, 0.0371], ["N", "4g", 0.2904, 0.4022, 0.5127]], "relaxed_in": "r²SCAN", "starting_structure": "a calculated one from the Alexandria database"}, "values": {"electron_mass_mₑ": 13, "electron_masses_by_direction_mₑ": {"along c": 4.6, "along b": "over 50", "normal to the bc plane": "over 50"}, "electron_density_of_states_mass_mₑ": 11, "effective_density_of_conduction_states_at_300_K_per_cm3": 9.6e+20, "distance_to_the_next_conduction_band_of_its_spin_eV": 0.02, "hole_mass_mₑ": 21, "hole_masses_by_direction_mₑ": {"along c": 8.3, "along b": "over 50", "normal to the bc plane": "over 50"}, "hole_density_of_states_mass_mₑ": 14, "effective_density_of_valence_states_at_300_K_per_cm3": 1.3e+21, "distance_to_the_next_valence_band_of_its_spin_eV": 0.04}, "ground_state": {"method": "r²SCAN", "program": "dft", "energy_above_hull_meV_per_atom": 6, "magnetic_order": "antiferromagnetic"}, "notes_on_the_results": {"notes": ["Electrons: 4.58 mₑ along c, 59 along b and 610 normal to the bc plane, with a harmonic mean of 12.7. Their density-of-states mass, with all bands and valleys, is 11.3 mₑ. At the edge's own wavevector, the next band of its spin lies 0.04 eV higher. Among the states within 0.1 eV of the edge, that vertical distance falls to about 0.02 eV.", "Holes: 8.33 mₑ along c, 51 along b and 620 normal to the bc plane, with a harmonic mean of 21.2. Their density-of-states mass, with all bands and valleys, is 13.8 mₑ. At the edge's own wavevector, the next band of its spin lies 0.27 eV lower. Among the states within 0.1 eV of the edge, that vertical distance falls to about 0.04 eV.", "The gap of these bands, 0.76 eV, is well under HSE06's, 1.77, so their edges may be other states than the real ones, or have other shapes.", "The magnetic cell is twice as large as the crystal's primitive cell. That folds the bands, so the next band can be the same one, brought from another wavevector.", "The remaining notes are on the crystal's structure and ground state.", "The crystal lies 6 meV per atom above another structure of this formula, one built by analogy with a form of Ca₃UN₄, in space group I4/mmm.", "The ground state's moments on plutonium are the spins alone, without the orbital moments that spin–orbit coupling brings. The real moments on plutonium, and their order, may be quite different, or they may vanish."], "on_the_method": {"known_error": "We have no test on magnets or on bands as narrow as its electrons' and holes', whose masses depend strongly on the functional, and whose real carriers often hop as small polarons."}}, "run_times": {"this_property": ["r²SCAN single point with band energies, 6 runs (32 atoms, 90 k-points, spin-polarised): from 2.6 min (bands at 2 k-points) to 9.7 min (bands at 320 k-points) on 16 vCPUs (Intel Xeon), summing to 33 min.", "BoltzTraP2, band interpolation and Boltzmann transport (32 atoms, 18 bands, 384 irreducible k-points): 7 s on 4 vCPUs (AMD EPYC).", "Together these used 8.7 vCPU-hours."]}}